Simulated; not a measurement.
{"formula": "NdB3O6", "space_group": "C2/c", "property": "Bader charges", "method": {"name": "r²SCAN, with Bader's analysis of the density", "program": "our DFT code", "known_error": "In our tests on ten compounds of lanthanides with 4f in the core, our DFT code's charge on the lanthanide was 0.03 to 0.08 e higher than VASP's, and no other element's differed by more."}, "notes": ["Sites are numbered by element in the order of the structure's list, and are given only where an element's atoms differ by 0.05 e or more.", "A Bader charge is not an oxidation state: in a salt it's usually smaller, and in an alloy it also counts how the atoms share the space.", "Our own script averages the atoms' charges, and gives any maximum of the density on a bond between two like atoms of a non-metal or metalloid to those atoms.", "The remaining notes are on the crystal's structure and ground state.", "A real form can lie above another if it is made at high pressure or temperature. DFT can also misrank two forms, as r²SCAN puts rutile above anatase, and hcp Co above bcc.", "Nd is calculated as trivalent, with its 4f electrons held in the core, so their moment and levels are left out. Its PAW file is pslibrary's, regenerated with an added f projector that was set by agreement with VASP.", "The gap in r²SCAN is usually too narrow, but the 4f levels that are left out, above all Pr's and Tb's, can really lie inside a wide gap, and make the real one narrower still."], "caution": "The crystal's structure or ground state is in some doubt; see the notes after the results.", "structure": {"cell": {"a": 9.8, "b": 8.102, "c": 6.37, "beta": 126.56}, "sites": [["Nd", "4e", 0, 0.1984, 0.25], ["B", "4e", 0, 0.7791, 0.25], ["B", "8f", 0.2254, 0.433, 0.0839], ["O", "8f", 0.1022, 0.3123, 0.9926], ["O", "8f", 0.1056, 0.1118, 0.712], ["O", "8f", 0.2006, 0.4121, 0.5009]], "relaxed_in": "r²SCAN", "starting_structure": "a measured one from the Crystallography Open Database"}, "values": {"mean_charges_e": {"Nd": 2.34, "B": 2.44, "O": -1.61}, "charges_of_unlike_sites_e": {"O1": -1.64, "O2": -1.63, "O3": -1.56}, "mean_basin_volumes_Å3": {"Nd": 15.5, "B": 1.4, "O": 13.7}}, "ground_state": {"method": "r²SCAN", "program": "our DFT code", "energy_above_hull_meV_per_atom": 11, "magnetic_order_without_4f_moments": "none"}, "notes_on_the_results": {"notes": ["The remaining notes are on the crystal's structure and ground state.", "The crystal lies 11 meV per atom above another structure of this formula, one from the Materials Project in space group Pnma."]}, "run_times": {"this_property": ["Our DFT code, r²SCAN single point with Bader charges (20 atoms, 6×6×6 k-mesh): 17 s on 16 vCPUs (AMD EPYC)."]}}